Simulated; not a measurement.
{"formula": "Fe6IrPt5", "space_group": "Immm", "property": "magnetic ground state among collinear orders", "method": {"name": "r²SCAN", "program": "dft", "known_error": "On metals of V to Ni other than oxides and halides in our tests, it told rightly whether a magnet has a net moment or is an antiferromagnet in 82 of 96, made strong magnets' net moments 14% too large on average, and gave moments to 13 of 22 that have no magnetic order. Its competing phases and elements may have used any of our builds. Put on one zero, their energies agreed within 0.13 meV per atom in nine of ten, but about one magnetic run in fifty ended in another state."}, "notes": ["The moments are spins alone, and a site's is that within a sphere whose radius is about 0.4 of its atom's shortest bond.", "A label such as Fe1 counts that element's sites, in the structure's order.", "The values with spin–orbit coupling rest on a further run, with no atom moved and the spins started along c. All the others leave it out.", "r²SCAN puts the magnetic metals Cr, Fe and Co too low in energy beside many of their compounds, so one that has been made can seem unstable, most of all where that element is among its competing phases.", "Plain r²SCAN's moments in the antiferromagnetic metals that we tested were about right where the measured ones are large, but 1 to 2 μB too high where those are about 2 μB or less. Plain r²SCAN also gives moments, small or large, to many metals that have no magnetic order."], "caution": "Some of these results are doubtful; see the notes after them.", "values": {"magnetic_order": "antiferromagnetic", "kind_of_order_is_decided_in_this_method": true, "net_moment_μB_per_formula_unit": 0.0, "site_moments_μB": {"Fe1": [3.33, -3.33], "Fe2": [3.33, -3.33]}, "with_spin_orbit": {"sizes_of_spin_moments_μB": {"Fe": 3.31}}, "without_it_on_the_same_k_points": {"sizes_of_spin_moments_μB": {"Fe": 3.33}}, "list_of_orders": [{"order": "the ground state's order (spins opposed in all of the Fe1–Fe2 pairs at 2.74 Å, all of the Fe2–Fe2 pairs at 2.77 Å and all of the Fe1–Fe1 pairs at 3.61 Å)", "energy_meV_per_magnetic_atom": -16.9}, {"order": "spins opposed in none of the Fe1–Fe2 pairs at 2.74 Å, none of the Fe2–Fe2 pairs at 2.77 Å and all of the Fe1–Fe1 pairs at 3.61 Å", "energy_meV_per_magnetic_atom": -8.6}, {"order": "spins opposed in half of the Fe1–Fe2 pairs at 2.74 Å, half of the Fe2–Fe2 pairs at 2.77 Å and none of the Fe1–Fe1 pairs at 3.61 Å", "energy_meV_per_magnetic_atom": -8.0}, {"order": "parallel spins", "energy_meV_per_magnetic_atom": 0}]}, "structure": {"cell": {"a": 3.927, "b": 7.166, "c": 11.784}, "sites": [["Fe", "4g", 0, 0.2451, 0], ["Fe", "8l", 0, 0.2524, 0.3346], ["Ir", "2b", 0, 0.5, 0.5], ["Pt", "2c", 0.5, 0.5, 0], ["Pt", "4i", 0, 0, 0.167], ["Pt", "4j", 0.5, 0, 0.3339]], "relaxed_in": "r²SCAN", "starting_structure": "a calculated one from the Alexandria database"}, "ground_state": {"method": "r²SCAN", "program": "dft", "energy_above_hull_meV_per_atom": 13}, "notes_on_the_results": {"notes": ["By their coarse meshes of k-points, the list's energies can be several meV off.", "Spins are opposed in all of the Fe1–Fe2 pairs at 2.77 Å and in all of the Fe2–Fe2 pairs at 2.80 Å. The spins form alternating (110) layers, 1.7 Å apart.", "This is the lowest state found from 29 collinear starts. The list's distances and energies, per Fe, are from rougher runs with fewer k-points, on the structure relaxed from parallel spins. With the two compared states relaxed and with the full k-points, this state lies 31 meV per Fe below parallel spins. The list leaves out further states, from +46 up."]}}